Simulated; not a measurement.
{"formula": "CsRb4CuO2Se", "space_group": "P4/mmm", "property": "relaxed structure and formation energy", "method": {"name": "r²SCAN+rVV10", "program": "dft"}, "notes": ["A learned potential took the relaxation's first steps, and DFT finished it. No distortion of lower symmetry was looked for, except any that an order of spins or orbitals brings, so the crystal may be unstable against one.", "The hull is built from a list of measured and predicted phases of these elements, in the same method. Most of those were relaxed by a learned potential and then loosely by DFT, which in a few left the potential's cell as it was.", "In our tests the cohesive energies of 22 transition metals missed by 0.4 eV per atom on average, and a compound carries its elements' errors in proportion.", "Our list of phases has no other structure of this formula, so none was compared.", "r²SCAN binds monovalent Cu in oxides too weakly against divalent Cu and the metal, by about 0.1 eV for each Cu atom in our test against measurement. So it makes Cu₂O unstable against CuO and Cu, though the real one is stable.", "r²SCAN+rVV10 puts Cu's and Ag's filled d levels too high, so such a compound's gap is typically 0.6 to 1.1 eV too narrow, and can close."], "values": {"formation_energy_eV_per_atom": -1.215, "energy_above_hull_meV_per_atom": 5, "cohesive_energy_eV_per_atom": 3.06, "band_gap_eV": 1.08, "gap_is_direct": false, "least_direct_gap_eV": 1.1, "density_g_per_cm3": 3.8, "volume_Å3_per_atom": 31.56, "magnetic_order": "none", "dimensions_of_bonding": 3, "is_polar": false, "nearest_neighbours_Å": {"Cu–O": 1.78, "Rb–O": 2.8, "Cs–O": 2.88, "Rb–Se": 3.68}, "neighbours": {"Cs": "2 O at 2.88 Å (180° apart), 8 Rb at 3.68 Å and 4 Se at 3.91 Å [CsO₂Se₄ octahedron]", "Rb": "2 O at 2.80 Å (162° apart), 2 Cu at 3.55 Å, 2 Cs at 3.68 Å and 2 Se at 3.68 Å", "Cu": "2 O at 1.78 Å (180° apart)", "O": "1 Cu at 1.78 Å, 4 Rb at 2.80 Å and 1 Cs at 2.88 Å [OCuRb₄Cs octahedron, angles 81 to 99°]", "Se": "8 Rb at 3.68 Å and 4 Cs at 3.91 Å [SeRb₈Cs₄ cuboctahedron]"}, "shortest_distances_of_other_pairs_Å": {"Rb–Rb": 3.91}, "lowest_mixture_of_other_formulas": [{"formula": "Rb3CuO2", "space_group": "P2_1/c", "share_of_atoms": 0.667, "formation_energy_eV_per_atom": -1.174, "structure_is_from": "the Materials Project"}, {"formula": "CsRbSe", "space_group": "Pnma", "share_of_atoms": 0.333, "formation_energy_eV_per_atom": -1.313, "structure_is_from": "Alexandria"}], "energy_above_that_mixture_meV_per_atom": 5}, "structure": {"cell": {"a": 5.523, "c": 9.311}, "sites": [["Cs", "1a", 0, 0, 0], ["Rb", "4i", 0, 0.5, 0.2612], ["Cu", "1b", 0, 0, 0.5], ["O", "2g", 0, 0, 0.309], ["Se", "1c", 0.5, 0.5, 0]], "relaxed_in": "r²SCAN+rVV10", "before_relaxation": {"source": "a calculated one from the Open Quantum Materials Database", "space_group": "P4/mmm", "cell": {"a": 5.577, "c": 9.409}, "sites": [["Cs", "1a", 0, 0, 0], ["Rb", "4i", 0, 0.5, 0.2629], ["Cu", "1b", 0, 0, 0.5], ["O", "2g", 0, 0, 0.3089], ["Se", "1c", 0.5, 0.5, 0]]}}, "notes_on_the_results": {"notes": ["The formation energy is relative to bcc Cs, bcc Rb, fcc Cu, O₂ molecules and trigonal Se.", "No moments survive from a start with parallel spins.", "The band gap is indirect, from Z to Γ. The least direct gap lies at Γ."], "on_the_method": {"known_error": "On compounds with a large volume per atom in our tests, it missed measured formation enthalpies by 0.06 eV per atom and volumes by 1.7% on average. Its competing phases and elements may have used any of our builds. Put on one zero, their energies agreed within 0.13 meV per atom in nine of ten, but about one magnetic run in fifty ended in another state."}}, "run_times": {"relaxation_and_ground_state": ["The learned potential PET-MAD, first guess at the structure, which DFT may not use (9 atoms): 11 s on 4 vCPUs (Intel Xeon).", "r²SCAN+rVV10 single point, 2 runs (9 atoms): 9 s (128 k-points) and 19 s (36 k-points, spin-polarised) on 4 vCPUs (Intel Xeon).", "r²SCAN+rVV10 relaxation (9 atoms, 36 k-points, 4 steps): 30 s on 4 vCPUs (Intel Xeon).", "r²SCAN+rVV10 single point with band energies, 2 runs (9 atoms, 36 k-points): 12 s (bands at 25 k-points) and 13 s (bands at 43 k-points) on 4 vCPUs.", "Together these used 6.3 vCPU-minutes."]}}